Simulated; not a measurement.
{"formula": "Ga4As3P", "space_group": "P-43m", "property": "point defect", "of": {"defect": "interstitial P"}, "method": {"name": "r²SCAN supercell at one k-point, searched from several starting structures in PBEsol, corrected for its size, and set against HSE06's band edges", "program": "VASP 6.6.1, with our DFT code for the band edges and the permittivity, and pydefect 0.10.1 for the correction", "known_error": "This sort of defect wasn't checked systematically, but donors' levels deeper than 0.1 eV were 0.4 eV from measured ones on average, and anion vacancies' 0.6 eV, and localised holes were up to 0.8 eV too deep; formation energies were 0.5 eV off for Schottky and Frenkel pairs, nearly all in halides, and a like calculation of neutral oxygen vacancies was 0.8 eV off."}, "notes": ["The remaining notes are on the crystal's structure and ground state.", "The gap in r²SCAN is typically 20 to 30% too narrow, by our tests."], "caution": "Some of these results are doubtful; see the notes after them.", "structure": {"cell": {"a": 5.611}, "sites": [["Ga", "4e", 0.2457, 0.2457, 0.2457], ["As", "3c", 0, 0.5, 0.5], ["P", "1a", 0, 0, 0]], "relaxed_in": "r²SCAN", "starting_structure": "an ordered model of a disordered alloy, made by putting other elements into a structure from the Materials Project or the Crystallography Open Database and relaxing it with the learned potential PET-OMat"}, "values": {"host_band_gap_eV": 1.67, "stable_charges": [1, 0, -1], "transition_levels": [{"charges": "+1/0", "above_valence_band_eV": null, "below_conduction_band_eV": null}, {"charges": "0/-1", "above_valence_band_eV": 0.85, "below_conduction_band_eV": 0.82}], "formation_energy_with_fermi_level_at_valence_band_top_eV": {"+3": 3.4, "+2": 3.38, "+1": 2.88, "0": 3.44, "-1": 4.29}, "formation_energy_with_fermi_level_in_mid_gap_eV": 3.44, "growth_for_these_energies": {"favours_the_defect": "most", "chemical_potentials_from_elements_at_0_K_eV": {"P": -0.14}, "in_equilibrium_with": ["the phases into which the crystal would decompose, in its place", "elemental As", "solid GaP from the Materials Project"]}, "opposite_growth": {"chemical_potentials_from_elements_at_0_K_eV": {"P": -1.05}, "in_equilibrium_with": ["the phases into which the crystal would decompose, in its place", "elemental Ga", "solid GaAs from the Materials Project"], "adds_to_formation_energy_eV": 0.91}, "unpaired_electrons": {"+1": 0, "0": 1, "-1": 0}}, "ground_state": {"method": "r²SCAN", "program": "our DFT code", "energy_above_hull_meV_per_atom": 5, "magnetic_order": "none"}, "notes_on_the_results": {"notes": ["Charges from +3 to −3 were calculated, in a supercell of 48 atoms whose images lie 9.7 Å apart. There, at one mean-value k-point, away from Γ, VASP relaxed 57 defect structures with PBEsol, and then, with r²SCAN, the best at each charge that the defect held. A relaxation stops, often at its first step in the second functional, once it is predicted to gain under 4 meV more in the first or 8 meV in the second, and that gain is counted. One that runs out of steps may have up to 50 meV left. The size correction (after Kumagai and Oba) uses a static permittivity of 12.9.", "Aligned by the mean electrostatic potential, HSE06's valence-band top lies 0.18 eV below r²SCAN's, and its conduction-band bottom 0.23 eV above r²SCAN's, whose gap is 1.26 eV with the supercell's settings. Unless it is said below, a deep level stays put while those edges move, so its depth changes by that edge's shift.", "The level (+1/0) isn't settled, since if the localised hole comes out too deep, it comes out too near the valence band. The crossing (+1/−1) doesn't depend on that, and lies 0.70 eV above the valence-band top. At the level (0/−1) the hole is localised on and around one P (one with 2 Ga neighbours), though it is at the point of spreading. Its energy is taken from the orbital that it empties, in the distorted cell with that orbital filled, since r²SCAN would spread it out, and moves with the valence-band top from r²SCAN to HSE06. In our tests holes that spread this far over their neighbours came out 0.2 to 0.3 eV too deep in a cell of the usual size.", "At a charge of −1, it has 1 P at 2.13 Å and 2 Ga at 2.28 Å, and one P atom has moved 1.2 Å away from it. At a charge of +1, it has 1 Ga at 2.23 Å and 2 As at 2.32 Å, and one Ga atom has moved 0.8 Å away from it. At a charge of 0 the defect has the localised hole. 31% of its orbital is on one P, with 15% on another P and 8% on one Ga nearby. The first P's 2 bonds to Ga, of 2.28 Å, lengthen by 0.03 Å. The P moves 0.23 Å relative to those neighbours.", "At a charge of +3 it or the atoms near it can rearrange, but the best such structure that was found misses being stable by 0.52 eV where it comes nearest: it has 4 Ga at 2.41 to 2.45 Å and 1 As at 2.85 Å, and one As atom has moved 2.9 Å away from it.", "These energies put the crystal 5 meV per atom above its competing phases of other formulas, which is within the functional's error, so it is taken as level with them, which narrows the chemical potentials' range or fixes them. From its element at 0 K, whatever else that would form, it costs 0.14 eV less.", "The following capture's numbers are only for information, and aren't settled, since the carrier is loosely trapped, and in GaN such a one's emission came out 0.8 eV too low. At a charge of 0 the defect can capture an electron from the conduction-band bottom, which frees 0.82 eV. The atoms then move, by 2.8 amu^½ Å in mass-weighted distance, and give 0.19 eV to phonons, so the emission peaks at 0.63 eV. Of that relaxation, 0.02 eV is the correction for the cell's size, mostly for the ions' polarisation beyond it. The motion and its forces are only those within the cell. By the forces that set off that motion, the phonons' mean energy is 28 meV, and so the Huang–Rhys factor is 6.8. That makes the band 0.17 eV wide at half its height in the cold, and 0.24 eV at 300 K. The two states' parabolas cross 0.53 eV up, which is the classical barrier to capture without light. Any error in HSE06's gap passes into these energies.", "At charges of +3, +1, −1 and −3, 24 of the structures began with this P exchanged with a nearby As, or sharing its site. Low-lying results were relaxed at neighbouring charges too. The promising ones were relaxed with r²SCAN too, and were to count only where they lay over 0.05 eV below the best other structure. In VASP's runs with r²SCAN, those led to a lower structure than the rest of the search did, by 0.36 eV at +3. At +3 this P has taken the place of one As, and lies 0.02 Å from that site. So the defect is there really P on As's site, with an interstitial As 2.85 Å away. At +3 that As has 4 Ga at 2.69 to 2.73 Å, 5 As at 2.73 to 2.84 Å and 1 P at 2.85 Å. No barrier between the forms was calculated, so a higher one may persist, with other levels. At +2 a structure with this P on As's site and one with it as an ordinary interstitial are about equally low, so which of them the defect takes is uncertain. Once this P has the site of one As, and that atom lies about 4.4 Å away or more, the two are taken as separate defects, and aren't counted here. Those may together cost less.", "Where this defect's charge is +3, an atom has left its site, or a carrier lies some way off, so the defect has no clear centre. The size correction's point charge is then put at whichever of several places, among the defect's parts, makes the correction largest. One point charge describes so extended a defect only roughly, so that energy and its levels are less sure.", "These numbers aren't settled, and are only for information. Counted from the valence-band top, the runs put the level (+1/0) at 0.56 eV.", "With the Fermi level at the valence-band top, the formation energy is 8.19 eV at a charge of −2 and 10.13 eV at −3. By these runs those charges are never stable, and in a larger cell the defect may not keep them.", "The size correction reaches 1.7 eV, so the energy at a charge of +3 is less sure. The charge 0 is stable by only 0.15 eV, which is within this method's error, so it may not be stable at all. Only its likeliest places were calculated, so a lower one may have been missed. Only the nearest neighbours are listed, so longer bonds may be left out."]}, "run_times": {"this_property": ["Our DFT code, r²SCAN single point (8 atoms, 54 k-points): 6 s on 4 vCPUs (AMD EPYC).", "Our DFT code, HSE06 single point with band energies (8 atoms, 5×5×5 k-mesh, bands at 2 k-points): 35 s on 16 vCPUs (AMD EPYC).", "Our DFT code, r²SCAN single point with band energies (8 atoms, 5×5×5 k-mesh, bands at 4 k-points): 7 s on 4 vCPUs (AMD EPYC).", "Our DFT code, r²SCAN DFPT Γ-point phonons, permittivity and Born charges with their ground state (8 atoms, 128 k-points, 432-point k-mesh for the density and further k-points of its own for the field's response): 66 s on 16 vCPUs (AMD EPYC).", "pydefect, finite-size charge corrections, 69 runs: 1 to 4 s each on 4 vCPUs, summing to 2.5 min.", "Its runs, timed or not, include those on the perfect crystal, and any on an element, but not those behind its hull of competing phases."]}}